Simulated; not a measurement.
{"formula": "Li2ScIO6", "space_group": "R3", "property": "point defect", "of": {"defect": "Cr on Sc's site"}, "method": {"name": "HSE06 supercell at one k-point, with the atoms held where r²SCAN left them after a search in PBEsol, and corrected for its size", "program": "VASP 6.6.1, with our DFT code for the band gap and the permittivities, and pydefect 0.10.1 for the correction", "known_error": "Twelve levels of V to Ni in five semiconductors, none an oxide or halide, lay 0.2 eV too near the valence band on average and up to 0.75."}, "notes": ["Charges from +3 to −3 were calculated, in a supercell of 80 atoms whose images lie 10.2 Å apart. There, at one mean-value k-point, away from Γ, VASP relaxed 45 defect structures with PBEsol, and then, with r²SCAN, the best at each charge that the defect held. A relaxation stops, often at its first step in the second functional, once it is predicted to gain under 4 meV more in the first or 8 meV in the second, and that gain is counted. One that runs out of steps may have up to 50 meV left. The size correction (after Kumagai and Oba) uses a static permittivity of 13.2 to 19.9 by axis.", "VASP then ran HSE06 on seven of the defect's structures and on the perfect cell, with the atoms held. Those are the states that were stable in r²SCAN or might become so, with any other spin that lay lowest in PBEsol but that neither of the two could hold, and the hybrid hasn't tested any other charge. The valence-band top is the perfect cell's highest level, moved by r²SCAN's step from its k-point to the true top, and the gap of 4.7 eV is HSE06's by our DFT code. These values leave out spin–orbit coupling, which hardly changes the ground state's gap.", "Only the nearest neighbours are listed, so longer bonds may be left out.", "The remaining notes are on the crystal's structure and ground state.", "The gap in r²SCAN is typically 20 to 30% too narrow, by our tests."], "caution": "Some of these results are doubtful; see the notes after them.", "values": {"host_band_gap_eV": 4.67, "stable_charges": [3, 1, 0, -3], "further_charges_may_be_stable": true, "transition_levels": [{"charges": "+3/+1", "above_valence_band_eV": 0.62, "below_conduction_band_eV": 4.04}, {"charges": "+1/0", "above_valence_band_eV": 1.13, "below_conduction_band_eV": 3.53}, {"charges": "0/-3", "above_valence_band_eV": 4.21, "below_conduction_band_eV": 0.46}]}, "structure": {"cell": {"a": 5.124, "c": 13.735}, "sites": [["Li", "3a", 0, 0, 0], ["Li", "3a", 0, 0, 0.4889], ["Sc", "3a", 0, 0, 0.2123], ["I", "3a", 0, 0, 0.706], ["O", "9b", 0.0116, 0.3794, 0.4465], ["O", "9b", 0.0502, 0.6836, 0.2892]], "relaxed_in": "r²SCAN", "starting_structure": "a calculated one from the Alexandria database"}, "ground_state": {"method": "r²SCAN", "program": "our DFT code", "energy_above_hull_meV_per_atom": 0, "magnetic_order": "none"}, "notes_on_the_results": {"notes": ["As the Fermi level rises through the gap, the defect's charge goes from +3 to +1, then 0, then −3. (+3/+1) lies 0.62 eV above the valence-band top and 4.04 eV below the conduction-band bottom. It takes more than one electron at once (negative U), and there the charge +2 lies 0.18 eV higher. (+1/0) lies 1.13 eV above the valence-band top and 3.53 eV below the conduction-band bottom. (0/−3) lies 4.21 eV above the valence-band top and 0.46 eV below the conduction-band bottom. It takes more than one electron at once (negative U), and there the charge −1 lies 0.05 eV higher and −2 lies 0.29 eV higher.", "Counting from the valence-band top, the study from r²SCAN's energies, in the same gap, has (+3/+1) at 1.18 eV; (+1/0) at 1.71 eV; (0/−1) at 4.07 eV; (−1/−3) at 4.12 eV.", "At a charge of +3, it has 6 O at 1.66 to 2.12 Å, where Sc had 6 O at 2.06 to 2.15 Å. At a charge of +1, with two unpaired electrons and 91% of the atoms' spin on one Cr, it has 6 O at 1.89 to 2.05 Å, where Sc had 6 O at 2.06 to 2.15 Å. At a charge of 0, with three unpaired electrons and 97% of the atoms' spin on one Cr, it has 6 O at 1.98 to 2.08 Å, where Sc had 6 O at 2.06 to 2.15 Å. At a charge of −3, with four unpaired electrons and 73% of the atoms' spin on one Cr, it has 6 O at 1.87 to 2.12 Å, where Sc had 6 O at 2.06 to 2.15 Å.", "At a charge of +3, HSE06 leaves a force of 1.2 eV/Å, net of any in the perfect cell, on an atom, so that state might gain up to some tenths of an eV by relaxing.", "At a charge of −3 at least one starting structure didn't settle, or rearranged the whole cell, and is left out. Where Cr has a partly filled d or f shell, its levels are less sure, since its structures and spins come from semilocal functionals, and a hybrid too can misplace such a shell.", "In r²SCAN another spin lay about as low at a charge of −1. The hybrid may not have been run with that spin, so such a charge may be more stable than it seems here.", "In the study in r²SCAN, the last electron at a charge of −3 is bound hardly more deeply, if at all, than one that traps itself in the perfect crystal, which gains 0.88 eV with its self-interaction avoided. So it may belong or pass to the host, and that charge may not be stable. HSE06 often makes so wide a gap too narrow, by a few tenths of an eV or, in the widest, by over 2 eV, so levels may lie further from one edge or both than is given, and one just inside the true gap may be missed."]}, "run_times": {"this_property": ["Our DFT code, r²SCAN single point (10 atoms, 98 k-points): 10 s on 4 vCPUs (Intel Xeon).", "Our DFT code, HSE06 single point with band energies (10 atoms, 4×4×4 k-mesh, bands at 1 k-point): 15 s on 16 vCPUs (Intel Xeon).", "Our DFT code, r²SCAN single point with band energies (10 atoms, 6×6×6 k-mesh, bands at 4 k-points): 16 s on 4 vCPUs (Intel Xeon).", "Our DFT code, r²SCAN DFPT Γ-point phonons, permittivity and Born charges with their ground state (10 atoms, 98 k-points, further k-points of its own for the field's response): 22 s on 16 vCPUs (Intel Xeon).", "pydefect, finite-size charge corrections, 51 runs: 1 to 3 s each on 4 vCPUs, summing to 1.8 min.", "Its runs, timed or not, include those on the perfect crystal, and the semilocal search for the defect's structures."]}}